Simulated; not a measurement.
{"formula": "Fr3RhF6", "space_group": "Fm-3m", "property": "refractive index and optical absorption", "method": {"name": "r²SCAN by independent particles, moved to HSE06's gap, without excitons, local fields, phonons or spin–orbit coupling", "program": "dft", "known_error": "In our tests on 54 crystals with direct gaps over 1.2 eV, it missed the refractive index measured below the gap by 3% on average, while Abbe numbers were about a quarter too high, and absorption near the edge was often only half the measured."}, "notes": ["If this gap lies between the filled and the empty d levels of Rh, excitations within that shell can absorb light far below it.", "The onsets share the error of HSE06's gap. In our tests on 13 compounds of Ru, Rh or Os without moments, to which it gave under 2.3 eV, HSE06's gap was always wider than the measured one, by 0.35 eV on average.", "The remaining notes are on the crystal's structure and ground state.", "Nearly all the compounds of Fr from which the hull is built are copies of like elements' compounds, so a missing competing phase is likelier than usual.", "In our tests on compounds of Rh, Ir, Pd, Pt or Au with oxygen or a halogen, the gap in r²SCAN was typically 30 to 50% narrower than HSE06's, which may itself be too wide.", "With spin–orbit coupling a gap in r²SCAN is usually too narrow, so it needn't be nearer the real one than the gap without."], "caution": "Some of these results are doubtful; see the notes after them.", "structure": {"cell": {"a": 9.657}, "sites": [["Fr", "4a", 0, 0, 0], ["Fr", "8c", 0.25, 0.25, 0.25], ["Rh", "4b", 0.5, 0.5, 0.5], ["F", "24e", 0.2943, 0, 0]], "relaxed_in": "r²SCAN", "starting_structure": "a guess, made by putting other elements into another crystal's structure, with its cell estimated from like compounds, by learned potentials and a fit to DFT's volumes"}, "values": {"refractive_index_at_long_wavelengths": 1.6, "electronic_permittivity": 2.57, "refractive_index_at_589_nm": 1.62, "abbe_number": 64, "onset_of_direct_absorption_at_1_per_μm_eV": 7.16, "onset_above_band_gap_eV": 2.48, "onset_of_direct_absorption_at_10_per_μm_eV": 7.73, "direct_absorption_at_589_nm_per_μm": 0, "efficiency_of_an_ideal_solar_cell_0.5_μm_thick_by_direct_absorption_percent": 0.0}, "ground_state": {"method": "r²SCAN", "program": "dft", "energy_above_hull_meV_per_atom": 0, "magnetic_order": "none"}, "notes_on_the_results": {"notes": ["Every transition is moved up by 1.87 eV, which makes the least direct gap 4.68 eV, as in HSE06. That is also its band gap.", "The transition across r²SCAN's least direct gap, at X, is forbidden or nearly so: its Kane energy 2|p|²/m is under 0.01 eV. No transition at that point up to 3.0 eV higher has a mean Kane energy of 1 eV.", "Direct absorption that is under 1 per μm, but can still matter in a thick piece, begins at the least direct gap of 4.68 eV.", "Up to 12 eV, the mean ε₂, smoothed by 0.1 eV, has peaks of 4.0 at 8.1 eV and 2.6 at 8.9 eV.", "Spin–orbit coupling, which is left out, narrows the least direct gap by 0.13 eV, and may move the onsets by as much."]}, "run_times": {"this_property": ["HSE06 single point (10 atoms, 4×4×4 k-mesh): 8 s on 16 vCPUs (AMD EPYC).", "r²SCAN single point with independent-particle optics, 2 runs (10 atoms, 4×4×4 k-mesh): 9 s (1 k-point for the optics, 25 empty bands) and 57 s (48 empty bands, k·p interpolation between the k-points) on 4 vCPUs (AMD EPYC).", "Together these used 6.5 vCPU-minutes."]}}